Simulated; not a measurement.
{"formula": "ErMnNi4", "space_group": "F-43m", "property": "Bader charges", "method": {"name": "r²SCAN, with Bader's analysis of the density", "program": "our DFT code", "known_error": "In our tests on ten compounds of lanthanides with 4f in the core, our DFT code's charge on the lanthanide was 0.03 to 0.08 e higher than VASP's, and no other element's differed by more."}, "notes": ["A Bader charge is not an oxidation state: in a salt it's usually smaller, and in an alloy it also counts how the atoms share the space.", "Our own script averages the atoms' charges, and gives any maximum of the density on a bond between two like atoms of a non-metal or metalloid to those atoms.", "Electrons between the atoms, as in an electride, count as an atom's unless the density has a maximum there.", "The remaining notes are on the crystal's structure and ground state.", "Er is calculated as trivalent, with its 4f electrons held in the core, so their moment and levels are left out. Its PAW file is pslibrary's, regenerated with an added f projector that was set by agreement with VASP.", "r²SCAN can give a metal moments that are too large, or that the real one lacks, and can choose the wrong order."], "values": {"mean_charges_e": {"Er": 1.48, "Mn": 0.55, "Ni": -0.51}, "mean_basin_volumes_Å3": {"Er": 13.8, "Mn": 13.1, "Ni": 13.3}}, "structure": {"cell": {"a": 6.842}, "sites": [["Er", "4a", 0, 0, 0], ["Mn", "4c", 0.25, 0.25, 0.25], ["Ni", "16e", 0.624, 0.624, 0.624]], "relaxed_in": "r²SCAN", "starting_structure": "a calculated one from the Materials Project"}, "ground_state": {"method": "r²SCAN", "program": "our DFT code", "energy_above_hull_meV_per_atom": 8, "magnetic_order_without_4f_moments": "ferromagnetic"}, "run_times": {"this_property": ["Our DFT code, r²SCAN single point with Bader charges (6 atoms, 10×10×10 k-mesh, spin-polarised): 41 s on 4 vCPUs (AMD EPYC)."]}}